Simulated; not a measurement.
{"formula": "CrSi", "space_group": "P2_13", "property": "relaxed structure and ground state", "method": {"name": "r²SCANh", "program": "dft", "in_general": "The crystal is relaxed with density functional theory in a plane-wave PAW code, using r²SCANh, a hybrid of r²SCAN with a tenth of exact exchange, with spin. DFT starts from a learned potential's guess (PET-MAD or PET-OMat) where that lies near the starting structure, and from the starting structure too where the guess goes far. A few collinear magnetic orders are tried wherever a moment survives, and the relaxation keeps the starting symmetry unless such an order lowers it. All this is at 0 K, for perfectly ordered crystals, without zero-point energy, spin–orbit coupling, a Hubbard U or long-range dispersion forces. Here r²SCAN relaxes each crystal first and searches its magnetic orders. r²SCANh then relaxes it again on a coarser k-mesh, and its energy is corrected to the usual mesh by the change that r²SCAN shows between the two. That leaves an error of about 2 meV per atom in an insulator, and up to 20 in a metal. Where both functionals give a crystal no moments and a gap of over 0.15 eV, and r²SCAN shows that the coarser mesh displaces its structure, that is corrected in the same way.", "caveats": ["In a magnetic alloy or element, r²SCANh has several states of the d orbitals, and one of lower symmetry may lie below this one. In our tests in HSE06 one did in four of eight such metals, by 0.04 to 0.21 eV per atom. Opposed spins can themselves lower the symmetry and reach such a state, so the difference between the two orders may be off by as much."]}, "notes": ["In a magnetic alloy or element, r²SCANh has several states of the d orbitals, and one of lower symmetry may lie below this one. In our tests in HSE06 one did in four of eight such metals, by 0.04 to 0.21 eV per atom. Opposed spins can themselves lower the symmetry and reach such a state, so the difference between the two orders may be off by as much.", "r²SCANh began from r²SCAN's result, and ran on a coarser k-mesh. Its energy is corrected to the usual mesh by the change that r²SCAN shows between the two, which in a metal leaves it uncertain by 5 to 20 meV per atom."], "structure": {"cell": {"a": 4.639}, "sites": [["Cr", "4a", 0.1112, 0.1112, 0.1112], ["Si", "4a", 0.404, 0.404, 0.404]], "relaxed_in": "r²SCANh", "starting_structure": "a measured one from the Crystallography Open Database", "before_relaxation": {"space_group": "P2_13", "cell": {"a": 4.62}, "sites": [["Cr", "4a", 0.114, 0.114, 0.114], ["Si", "4a", 0.404, 0.404, 0.404]]}}, "values": {"volume_Å3_per_atom": 12.48, "density_g_per_cm3": 5.33, "formation_energy_eV_per_atom": -0.06, "band_gap_eV": 0.0, "magnetic_order": "ferrimagnetic", "net_spin_moment_μB_per_formula_unit": 0.54, "largest_atomic_spin_moment_μB": 2.75}, "measured": ["Measured at an unlisted temperature: a = 4.620 Å (Arkiv foer Kemi, Mineralogi och Geologi, A 11, 1, 1934; COD 1010034). Cells that old were often given in kX units, and so may be 0.2% too short. The relaxed volume is 1.2% larger. In the measured cell, the relaxed fractional coordinates put every atom within 0.03 Å of its measured place."], "notes_on_the_results": {"notes": ["Relaxed CrSi: space group P2_13, 8 atoms in the primitive cell, 12.48 Å³ per atom, 5.33 g/cm³", "Neighbours: Cr has 7 Si (1 at 2.35, 3 at 2.45 and 3 at 2.58 Å) and 6 Cr at 2.85 Å. Si has 7 Cr (1 at 2.35, 3 at 2.45 and 3 at 2.58 Å). The shortest Si–Si distance is 2.87 Å.", "Formation energy: −0.060 eV per atom, from antiferromagnetic bcc Cr (space group Im-3m) and Si (space group Fd-3m).", "Magnetism: undecided, since the lowest states are too close to rank with confidence. One has opposed spins and no net moment, and the results here are for another, which is ferrimagnetic, with a net moment of 0.54 μB per formula unit (μ₀M = 0.251 T). That doubt is from r²SCAN's search. Spins are opposed in half of the Cr–Cr pairs at 2.85 Å. The moments within atomic spheres, whose radii are about 0.4 of each atom's shortest bond and so grow with it, are Cr 1.73 and −2.75; Si −0.06 and −0.10 μB. r²SCAN searched the magnetic orders from 15 collinear starts, and its best with opposed spins was then relaxed in r²SCANh, as were parallel spins. In r²SCANh it lies 28 meV per Cr below them, give or take 40 on these k-meshes, which is too little to rank them. In r²SCAN itself, the best order with opposed spins lies 21 meV per Cr below parallel spins.", "This order strains the crystal by up to 1.1% and shifts atoms by up to 0.07 Å, which is averaged out in the structure above.", "r²SCAN had relaxed the crystal to 12.33 Å³ per atom.", "Band gap (r²SCANh): none, so it is a metal."], "on_the_method": {"caveats": ["Its ground state is ferrimagnetic by opposed spins, unequal in size or number, on sites that are all alike in the starting structure."]}}, "run_times": {"this_calculation": ["r²SCAN single point, 23 runs: from 5 s (8 atoms, 128 k-points, spin-polarised) to 39 s (16 atoms, 216 k-points, spin-polarised, light settings) on 4 vCPUs, summing to 7.7 min.", "r²SCAN single point, 3 runs (spin-polarised): from 18 s (8 atoms, 864 k-points) to 21 s (8 atoms, 1,024 k-points) on 16 vCPUs (Intel Xeon), summing to 58 s.", "r²SCAN single point, 2 runs (16 atoms, 512 k-points, spin-polarised): 4 s each on one H100 GPU.", "r²SCAN relaxation, 4 runs (spin-polarised): from 21 s to 83 s (both of those: 8 atoms, 432 k-points, 6 steps) on 4 vCPUs, summing to 3.6 min.", "r²SCAN relaxation (16 atoms, 196 k-points, spin-polarised, 7 steps): 5 s on one H100 GPU.", "r²SCAN relaxation, 3 runs (spin-polarised): from 34 s (8 atoms, 432 k-points, 7 steps) to 1.8 min (16 atoms, 196 k-points, 7 steps) on 16 vCPUs, summing to 3.0 min.", "r²SCANh single point, 6 runs (8 atoms, 128 k-points, spin-polarised): 39 s to 3.3 min each on 16 vCPUs, summing to 8.8 min.", "r²SCANh relaxation, 2 runs (8 atoms, 128 k-points, spin-polarised): 2.0 min (5 steps) and 3.6 min (4 steps) on 16 vCPUs (AMD EPYC).", "Together these used 5.7 vCPU-hours and 13 s of an H100."]}}